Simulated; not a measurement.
{"formula": "HgSe", "space_group": "P3_221", "property": "relaxed structure and formation energy", "method": {"name": "r²SCAN+rVV10", "program": "dft", "known_error": "On crystals of molecules or chains in our tests, it missed measured formation enthalpies by 0.07 eV per atom and volumes by 3% on average. Its competing phases and elements may have used one too. Put on one zero, their energies agreed within 0.13 meV per atom in nine of ten, but about one magnetic run in fifty ended in another state."}, "notes": ["A learned potential took the relaxation's first steps, and DFT finished it. No distortion of lower symmetry was looked for, except any that an order of spins or orbitals brings, so the crystal may be unstable against one.", "The values with spin–orbit coupling rest on a further run, with no atom moved. All the others leave it out.", "The hull is built from a list of measured and predicted phases of these elements, in the same method. Most of those were relaxed by a learned potential and then loosely by DFT, which in a few left the potential's cell as it was.", "Without spin–orbit coupling, a narrow gap in r²SCAN+rVV10 of a compound of Sb, Te, Hg or Tl can be too wide as well as too narrow."], "structure": {"cell": {"a": 4.299, "c": 9.793}, "sites": [["Hg", "3a", 0.3041, 0, "2/3"], ["Se", "3b", 0.4857, 0, "1/6"]], "relaxed_in": "r²SCAN+rVV10", "before_relaxation": {"source": "a calculated one from the Materials Project", "space_group": "P3_221", "cell": {"a": 4.421, "c": 9.902}, "sites": [["Hg", "3a", 0.2786, 0, "2/3"], ["Se", "3b", 0.5062, 0, "1/6"]]}}, "values": {"formation_energy_eV_per_atom": -0.253, "energy_above_hull_meV_per_atom": 0, "cohesive_energy_eV_per_atom": 1.98, "band_gap_eV": 1.03, "gap_is_direct": false, "least_direct_gap_eV": 1.08, "density_g_per_cm3": 8.89, "volume_Å3_per_atom": 26.12, "magnetic_order": "none", "formation_energy_with_spin_orbit_eV_per_atom": -0.259, "band_gap_with_spin_orbit_eV": 1.01, "least_direct_gap_with_spin_orbit_eV": 1.02, "dimensions_of_bonding": 1, "is_polar": false, "nearest_neighbours_Å": {"Hg–Se": 2.52}, "neighbours": {"Hg": "6 Se (2 at 2.52, 2 at 3.12 and 2 at 3.39 Å, the nearest two 171° apart)", "Se": "6 Hg (2 at 2.52, 2 at 3.12 and 2 at 3.39 Å, the nearest two 104° apart)"}, "shortest_distances_of_other_pairs_Å": {"Hg–Hg": 3.97}, "lowest_mixture_of_other_formulas": [{"formula": "Hg2Se", "space_group": "C2/c", "share_of_atoms": 0.5, "formation_energy_eV_per_atom": -0.123, "structure_is_from": "our own calculations"}, {"formula": "HgSe2", "space_group": "Pa-3", "share_of_atoms": 0.5, "formation_energy_eV_per_atom": -0.07, "structure_is_by_analogy": true}], "energy_above_that_mixture_meV_per_atom": -157}, "measured": ["Measured on HgSe (F-43m): band gap 0.0 eV (zero-gap material).", "Measured on HgSe (F-43m): cohesive energy 344 kJ/mol (heats of formation).", "Measured on HgSe (F-43m): cohesive energy 1.82 eV per atom (298 K).", "Measured on HgSe (tiemannite, F-43m): density 8.239 g/cm³ (calculated from X-ray cell).", "Measured on HgSe (cubic, F-43m): density 8.26 g/cm³.", "Measured on HgSe (F-43m): density 8.25 g/cm³ (300 K).", "Measured on HgSe (F-43m): formation enthalpy -43.3 kJ/mol.", "Measured on HgSe (F-43m): formation enthalpy -10.35 kcal/mol (298 K).", "Measured on HgSe (F-43m): formation enthalpy -46 kJ/mol (298 K, thermochemical tables).", "Measured on HgSe (F-43m): volume 27.98 Å³/atom (diffraction).", "Measured on HgSe (F-43m): volume 28.15 Å³/atom (diffraction)."], "notes_on_the_results": {"notes": ["Through its 6 Se, Hg shares edges with 12 Hg, and corners with 6 Hg (Hg–Se–Hg 158 to 164°).", "The strongest bonds, judged by their lengths, form chains, and the shortest contact between those is Hg–Se at 3.12 Å.", "The formation energy is relative to solid Hg and trigonal Se.", "Another structure of this formula, a measured one (COD 9000047) in space group F-43m, lies 24 meV per atom above the crystal.", "This formula's usual form at room temperature is the measured one in space group F-43m, though that isn't the lowest in this calculation.", "No moments survive from a start with parallel spins.", "The band gap is indirect, from a point near k = (0.04, 0, 0.44) to Γ. At their nearest, the two edges' k-points lie 0.29 Å⁻¹ apart. The least direct gap lies at Γ. Here k is in the reciprocal axes of the conventional cell."]}, "run_times": {"relaxation_and_ground_state": ["r²SCAN+rVV10 single point, 2 runs (6 atoms): 5 s (50 k-points) and 15 s (75 k-points, spin-polarised) on 4 vCPUs (AMD EPYC).", "r²SCAN+rVV10 relaxation (6 atoms, 75 k-points, 7 steps): 17 s on 4 vCPUs (AMD EPYC).", "r²SCAN+rVV10 relaxation (6 atoms, 243 k-points, 5 steps): 5 s on 16 vCPUs (AMD EPYC).", "r²SCAN+rVV10 single point with band energies, 4 runs (6 atoms, 81 k-points): from 11 s (bands at 9 k-points) to 22 s (bands at 69 k-points) on 4 vCPUs (AMD EPYC), summing to 61 s.", "r²SCAN+rVV10+SOC single point with band energies (6 atoms, 50 k-points, bands at 9 k-points): 17 s on 4 vCPUs (AMD EPYC).", "Together these used 9.0 vCPU-minutes."]}}